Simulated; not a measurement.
{"formula": "CaSn2O5", "space_group": "Cmcm", "property": "dielectric response", "method": {"name": "r²SCAN perturbation theory, at 0 K", "program": "dft", "known_error": "In our tests against measurements, in r²SCAN, electronic permittivities of main-group and closed-shell compounds were typically 4% too high (65 crystals), and static ones under 20 were 4% off (85, mostly measured at room temperature)."}, "notes": ["The indices and the reflectance, at normal incidence, hold well below the gap and above the vibrations, and the polarisability is by Clausius and Mossotti's relation. A single permittivity is a mean over directions, and the single index and the reflectance follow from the mean electronic permittivity. The principal indices are listed lowest first, and the birefringence is their spread.", "Tensors have x along a and y in the plane of a and b, and a Born tensor is that of the atom at its site's listed position, with a row for each direction of the field. An element's sites are numbered in the structure's order.", "The listed frequencies are harmonic, at Γ and transverse, with each degenerate set given once. Stability away from Γ wasn't calculated.", "The values leave out spin–orbit coupling.", "The remaining notes are on the crystal's structure and ground state.", "The gap of an oxide of Zn, Cd, In or tetravalent Sn in r²SCAN is often half the real one."], "values": {"static_permittivity": 9.4, "electronic_permittivity": 3.67, "ionic_permittivity": 5.73, "refractive_index": 1.92, "principal_refractive_indices": [1.895, 1.927, 1.929], "birefringence": 0.034, "reflectance_below_the_gap": 0.099, "electronic_polarisability_Å3_per_formula_unit": 12.8, "static_permittivity_tensor": [[9.02, 0, 0], [0, 8.43, 0], [0, 0, 10.8]], "electronic_permittivity_tensor": [[3.59, 0, 0], [0, 3.71, 0], [0, 0, 3.72]], "born_charges_e": [{"site": "Ca", "mean": 2.31, "tensor": [[1.95, 0, 0], [0, 2.35, 0], [0, 0, 2.63]]}, {"site": "Sn", "mean": 4.07, "tensor": [[4.05, 0, 0], [0, 4.18, 0.15], [0, 0.24, 4.0]]}, {"site": "O1", "mean": -2.18, "tensor": [[-1.82, 0, 0], [0, -1.53, 0], [0, 0, -3.2]]}, {"site": "O2", "mean": -1.92, "tensor": [[-1.18, 0, 0], [0, -2.58, -0.03], [0, -0.12, -2.02]]}, {"site": "O3", "mean": -2.21, "tensor": [[-2.93, 0, 0], [0, -2.01, -0.19], [0, -0.19, -1.7]]}], "infrared_active_frequencies_cm-1": [103, 159, 161, 228, 269, 277, 306, 344, 354, 355, 399, 416, 478, 524, 536, 594, 650, 670], "permittivity_that_each_adds": [0.0, 0.01, 0.08, 0.73, 1.57, 0.01, 0.02, 0.61, 0.15, 0.14, 0.59, 0.56, 0.57, 0.0, 0.44, 0.01, 0.04, 0.19], "other_optical_frequencies_cm-1": [77, 84, 87, 130, 145, 155, 175, 180, 191, 220, 243, 258, 303, 346, 358, 369, 421, 438, 444, 526, 533, 546, 569, 676, 677, 735, 736], "highest_polar_longitudinal_frequency_cm-1": 748}, "structure": {"cell": {"a": 3.946, "b": 10.77, "c": 10.73}, "sites": [["Ca", "4c", 0, 0.1931, 0.25], ["Sn", "8f", 0, 0.1321, 0.5629], ["O", "4c", 0, 0.8034, 0.25], ["O", "8f", 0, 0.0475, 0.1088], ["O", "8f", 0, 0.3068, 0.0524]], "relaxed_in": "r²SCAN", "starting_structure": "a calculated one from the Alexandria database"}, "ground_state": {"method": "r²SCAN", "program": "dft", "energy_above_hull_meV_per_atom": 98, "magnetic_order": "none"}, "notes_on_the_results": {"notes": ["Of the 5.73 that the ions add to the mean permittivity, 1.57 comes from the vibration at 269 cm⁻¹ (kinetic energy 89% O), 0.73 from that at 228 cm⁻¹ (83% O and 15% Sn) and 0.61 from that at 344 cm⁻¹ (94% O). The polar vibrations' mean frequency, weighted by what each adds and taken over inverse squares, is 320 cm⁻¹. That leaves out those under 228 cm⁻¹, which together add only 0.09.", "The lowest optical vibration's kinetic energy is 77% Sn and 23% O, and the highest one's 94% O.", "The structure's symmetry forbids piezoelectricity.", "The remaining notes are on the crystal's structure and ground state.", "Another structure of this formula, one built by analogy in space group P-1, lies 29 meV per atom below the crystal."]}, "run_times": {"this_property": ["r²SCAN DFPT Γ-point phonons, permittivity and Born charges with their ground state (16 atoms, 80 k-points, further k-points of its own for the field's response): 50 s on 16 vCPUs (Intel Xeon)."]}}